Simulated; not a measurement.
{"formula": "FeVO4", "space_group": "P2/c", "property": "magnetic ground state among collinear orders", "method": {"name": "r²SCAN+U (U = 2.5 eV on Fe and 1 eV on V)", "program": "dft", "known_error": "On oxides and halides with a U in our tests, it told rightly whether a magnet has a net moment or is an antiferromagnet in 158 of 184, missed measured ordered moments by 0.3 μB on average, and gave an order to 10 of 11 that really have none. Its competing phases and elements may have used one too. Put on one zero, their energies agreed within 0.13 meV per atom in nine of ten, but about one magnetic run in fifty ended in another state."}, "notes": ["The moments are spins alone, and a site's is that within a sphere whose radius is about 0.4 of its atom's shortest bond.", "A label such as O1 counts that element's sites, in the structure's order.", "In our tests on oxides, the gap in r²SCAN with a U missed measured ones by 0.5 eV on average, and was about as often too wide as too narrow."], "caution": "Some of these results are doubtful; see the notes after them.", "structure": {"cell": {"a": 4.504, "b": 5.512, "c": 4.796, "beta": 90.55}, "sites": [["Fe", "2e", 0, 0.1818, 0.25], ["V", "2f", 0.5, 0.6808, 0.25], ["O", "4g", 0.242, 0.124, 0.597], ["O", "4g", 0.28, 0.389, 0.0636]], "relaxed_in": "r²SCAN+U (U = 2.5 eV on Fe and 1 eV on V)", "starting_structure": "a calculated one from the Open Quantum Materials Database"}, "values": {"magnetic_order": "antiferromagnetic", "kind_of_order_is_decided_in_this_method": true, "net_moment_μB_per_formula_unit": 0.0, "site_moments_μB": {"Fe": [3.9, -3.9], "O1": [0.1, -0.1], "O2": [0.08, -0.08]}, "list_of_orders": [{"order": "the ground state's order (spins opposed in none of the Fe–Fe pairs at 3.13 Å, none at 4.25 Å and all at 4.50 Å)", "energy_meV_per_magnetic_atom": -28}, {"order": "spins opposed in half of the Fe–Fe pairs at 3.13 Å, half at 4.25 Å and none at 4.50 Å", "energy_meV_per_magnetic_atom": -16.1}, {"order": "spins opposed in none of the Fe–Fe pairs at 3.13 Å, all at 4.25 Å and none at 4.50 Å", "energy_meV_per_magnetic_atom": -15.5}, {"order": "spins opposed in half of the Fe–Fe pairs at 3.13 Å, half at 4.25 Å and all at 4.50 Å", "energy_meV_per_magnetic_atom": -15.1}, {"order": "spins opposed in all of the Fe–Fe pairs at 3.13 Å, all at 4.25 Å and none at 4.50 Å", "energy_meV_per_magnetic_atom": -13.9}, {"order": "parallel spins", "energy_meV_per_magnetic_atom": 0}]}, "ground_state": {"method": "r²SCAN+U", "program": "dft", "energy_above_hull_meV_per_atom": 31}, "notes_on_the_results": {"notes": ["By their coarse meshes of k-points, the list's energies can be several meV off.", "In a separate calculation of its elastic constants at 0 K, a strain lowered the structure's energy, so it came out mechanically unstable. These values are for it undistorted.", "Another structure of this formula, a measured one (COD 1525160) in space group P-1, lies 30 meV per atom below the crystal.", "Spins are parallel out to 4.25 Å, and opposed in all of the Fe–Fe pairs at 4.50 Å and in none at 4.80 Å. The spins form alternating (100) layers, 4.5 Å apart.", "This is the lowest state found from 13 collinear starts. The list's distances and energies, per Fe, are from rougher runs with fewer k-points, on the structure relaxed from parallel spins. With the full k-points, and relaxed only where that promised a gain, this state lies 28 meV per Fe below parallel spins. Relaxing this order promised next to no gain, so its structure is the one to which the parallel start relaxed. The list leaves out further states, from −14.9 up."]}}